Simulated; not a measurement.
{"formula": "K5H4Br", "space_group": "R-3m", "property": "relaxed structure and formation energy", "method": {"name": "r²SCAN+rVV10", "program": "dft"}, "notes": ["A learned potential took the relaxation's first steps, and DFT finished it. No distortion of lower symmetry was looked for, except any that an order of spins or orbitals brings, so the crystal may be unstable against one.", "The hull is built from a list of measured and predicted phases of these elements, in the same method. Most of those were relaxed by a learned potential and then loosely by DFT, which in a few left the potential's cell as it was.", "The formation energy leaves out zero-point energy, which matters with so much hydrogen.", "A label such as K1 counts that element's sites, in the structure's order.", "The formation energy is relative to bcc K, H₂ molecules and solid Br₂.", "Our list of phases has no other structure of this formula, so none was compared.", "The gap in r²SCAN+rVV10 is typically 20 to 30% too narrow, by our tests."], "values": {"formation_energy_eV_per_atom": -0.624, "energy_above_hull_meV_per_atom": 19, "cohesive_energy_eV_per_atom": 2.17, "band_gap_eV": 3.96, "gap_is_direct": false, "least_direct_gap_eV": 4.0, "density_g_per_cm3": 1.86, "volume_Å3_per_atom": 24.88, "magnetic_order": "none", "dimensions_of_bonding": 3, "is_polar": false, "nearest_neighbours_Å": {"K–H": 2.86, "K–Br": 3.18}, "neighbours": {"K1": "6 H at 2.86 Å [KH₆ octahedron]", "K2": "3 H at 2.86 Å and 3 Br at 3.18 Å [KH₃Br₃ octahedron, uneven bonds, angles 81 to 93°]", "K3": "6 H at 2.86 Å [KH₆ octahedron]", "H1": "6 K at 2.86 Å", "H2": "6 K at 2.86 Å", "Br": "6 K at 3.18 Å"}, "shortest_distances_of_other_pairs_Å": {"K–K": 3.96}, "lowest_mixture_of_other_formulas": [{"formula": "KH", "space_group": "Fm-3m", "share_of_atoms": 0.8, "formation_energy_eV_per_atom": -0.309, "structure_is_from": "the Materials Project"}, {"formula": "KBr", "space_group": "Fm-3m", "share_of_atoms": 0.2, "formation_energy_eV_per_atom": -1.979, "structure_is_from": "the Materials Project"}], "energy_above_that_mixture_meV_per_atom": 19}, "structure": {"cell": {"a": 4.125, "c": 50.647}, "sites": [["K", "3a", 0, 0, 0], ["K", "6c", 0, 0, 0.2083], ["K", "6c", 0, 0, 0.3957], ["H", "6c", 0, 0, 0.0937], ["H", "6c", 0, 0, 0.3021], ["Br", "3b", 0, 0, 0.5]], "relaxed_in": "r²SCAN+rVV10", "before_relaxation": {"source": "a calculated one from the Alexandria database", "space_group": "R-3m", "cell": {"a": 4.155, "c": 50.995}, "sites": [["K", "3a", 0, 0, 0], ["K", "6c", 0, 0, 0.2086], ["K", "6c", 0, 0, 0.3956], ["H", "6c", 0, 0, 0.0933], ["H", "6c", 0, 0, 0.3023], ["Br", "3b", 0, 0, 0.5]]}}, "notes_on_the_results": {"notes": ["The relaxed crystal is itself among the listed phases, one from Alexandria.", "No moments survive from a start with parallel spins.", "The band gap is indirect, from Γ to the zone-boundary point k = (0, 0.5, 1). The least direct gap lies at Γ. Here k is in the reciprocal axes of the conventional cell."], "on_the_method": {"known_error": "On compounds with a large volume per atom in our tests, it missed measured formation enthalpies by 0.06 eV per atom and volumes by 1.7% on average. Its competing phases and elements may have used any of our builds. Put on one zero, their energies agreed within 0.13 meV per atom in nine of ten, but about one magnetic run in fifty ended in another state."}}, "run_times": {"relaxation_and_ground_state": ["The learned potential PET-MAD, first guess at the structure, which DFT may not use (10 atoms): 14 s on 4 vCPUs (AMD EPYC).", "r²SCAN+rVV10 single point (10 atoms, 49 k-points, spin-polarised): 10 s on 4 vCPUs (Intel Xeon).", "r²SCAN+rVV10 relaxation (10 atoms, 49 k-points, 6 steps): 11 s on 4 vCPUs (Intel Xeon).", "r²SCAN+rVV10 relaxation (10 atoms, 196 k-points, 2 steps): 5 s on 16 vCPUs (Intel Xeon).", "r²SCAN+rVV10 single point with band energies, 2 runs (10 atoms, 49 k-points): 7 s (bands at 8 k-points) and 15 s (bands at 28 k-points) on 4 vCPUs (Intel Xeon).", "Together these used 5.1 vCPU-minutes."]}}